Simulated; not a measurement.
{"formula": "AgBi2SbO6", "space_group": "R3", "property": "effective masses", "method": {"name": "r²SCAN without spin–orbit coupling or phonons, as the bare bands' conductivity masses, averaged over each edge's carriers at 300 K", "program": "The DFT code and BoltzTraP2 26.3.1"}, "notes": ["A carrier's mass is the harmonic mean over directions.", "The distance to the next band is the least at one k-point, among the states within 0.1 eV of the edge.", "Spin–orbit coupling on its heavy atoms can change the masses markedly.", "Coordinates of k are in the reciprocal axes of the conventional cell.", "The remaining notes are on the crystal's structure and ground state.", "r²SCAN puts Cu's and Ag's filled d levels too high, so such a compound's gap is typically 0.8 to 1.5 eV too narrow, and can close.", "With spin–orbit coupling a gap in r²SCAN is usually too narrow, so it needn't be nearer the real one than the gap without."], "caution": "Some of these results are doubtful; see the notes after them.", "structure": {"cell": {"a": 5.919, "c": 14.529}, "sites": [["Ag", "3a", 0, 0, 0], ["Bi", "3a", 0, 0, 0.2413], ["Bi", "3a", 0, 0, 0.7535], ["Sb", "3a", 0, 0, 0.4536], ["O", "9b", -0.003, 0.7442, 0.3583], ["O", "9b", 0.0143, 0.4111, 0.1855]], "relaxed_in": "r²SCAN", "starting_structure": "a calculated one from the Alexandria database"}, "values": {"electron_mass_mₑ": 1.8, "electron_masses_by_direction_mₑ": {"in the ab plane": 1.9, "along c": 1.6}, "electron_density_of_states_mass_mₑ": 5.4, "effective_density_of_conduction_states_at_300_K_per_cm3": 3.1e+20, "conduction_bottom_at": "near k = (0.14, 0.43, 1)", "distance_to_the_next_conduction_band_eV": 0.57, "hole_mass_mₑ": 4.5, "hole_masses_by_direction_mₑ": {"in the ab plane": 3.2, "along c": 28}, "hole_density_of_states_mass_mₑ": 17, "effective_density_of_valence_states_at_300_K_per_cm3": 1.8e+21, "valence_top_at": "near k = (0.25, 0.05, 0.53)", "distance_to_the_next_valence_band_eV": 0.13}, "ground_state": {"method": "r²SCAN", "program": "dft", "energy_above_hull_meV_per_atom": 71, "magnetic_order": "none"}, "notes_on_the_results": {"on_the_method": {"known_error": "We have no test on bands as narrow as its holes', whose masses depend strongly on the functional, and whose real carriers often hop as small polarons."}}, "run_times": {"this_property": ["r²SCAN single point with band energies, 2 runs (10 atoms, 4×4×4 k-mesh): 8 s (bands at 2 k-points) and 16 s (bands at 60 k-points) on 4 vCPUs (AMD EPYC).", "r²SCAN single point with band energies, 4 runs (10 atoms, 4×4×4 k-mesh): from 11 s (bands at 265 k-points) to 15 s (bands at 320 k-points) on 16 vCPUs (AMD EPYC), summing to 55 s.", "BoltzTraP2, band interpolation and Boltzmann transport (10 atoms, 4 bands, 581 irreducible k-points): 8 s on 4 vCPUs (AMD EPYC).", "Together these used 17 vCPU-minutes."]}}